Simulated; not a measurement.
{"formula": "C15H16O2S2", "space_group": "P-1", "property": "electric field gradients and quadrupole couplings", "method": {"name": "r²SCAN+rVV10", "program": "dft", "known_error": "In our tests on 74 crystals, 83 quadrupole couplings of various elements lay typically 10% from the measured ones, and within 25% four times in five, though small ones can be far off."}, "notes": ["The gradients are for atoms at rest. Vzz is the tensor's principal value of largest size. A coupling is the size of eQVzz/h, for the isotope's tabulated quadrupole moment Q (Stone, IAEA, INDC(NDS)-0833, 2021). A site's number counts its element's sites in the structure's order.", "Our tests had no ²H. Where water or a CH₃, NH₃ or NH₄ group turns, a measured coupling is an average, and can be far smaller.", "The remaining notes are on the crystal's structure and ground state.", "In a crystal of molecules, the gap in r²SCAN+rVV10 was typically 35 to 45% narrower than by G₀W₀ in our tests."], "caution": "Some of these results are doubtful; see the notes after them.", "structure": {"cell": {"a": 7.431, "b": 9.65, "c": 10.456, "alpha": 72.91, "beta": 70.11, "gamma": 74.57}, "sites": [["C", "2i", -0.012, 0.326, 0.0911], ["C", "2i", 0.247, 0.0804, 0.4115], ["C", "2i", 0.2438, 0.3979, 0.4702], ["C", "2i", 0.2455, 0.4893, 0.5474], ["C", "2i", 0.2418, 0.649, 0.5162], ["C", "2i", 0.249, 0.2505, 0.5595], ["C", "2i", 0.2521, 0.1093, 0.5434], ["C", "2i", 0.2528, 0.1272, 0.9466], ["C", "2i", 0.2526, 0.2688, 0.687], ["C", "2i", 0.2542, 0.8848, 0.1399], ["C", "2i", 0.2554, 0.153, 0.8031], ["C", "2i", 0.2589, -0.0089, 0.6575], ["C", "2i", 0.2577, 0.9791, 1.0003], ["C", "2i", 0.2597, 0.0157, 0.7815], ["C", "2i", 0.4851, 0.409, 0.2037], ["H", "2i", 0.0319, 0.585, 0.8581], ["H", "2i", 0.0701, 0.6317, 0.9986], ["H", "2i", 0.0866, 0.761, 0.8357], ["H", "2i", 0.0971, 0.0932, 0.4091], ["H", "2i", 0.1221, 0.8369, 0.1863], ["H", "2i", 0.1158, 0.7008, 0.5889], ["H", "2i", 0.2317, 0.6981, 0.4103], ["H", "2i", 0.2654, 0.881, 0.6477], ["H", "2i", 0.259, 0.9505, 0.2069], ["H", "2i", 0.3189, 0.9672, 0.4047], ["H", "2i", 0.3171, 0.1546, 0.3178], ["H", "2i", 0.3781, 0.7929, 0.1348], ["H", "2i", 0.3735, 0.6705, 0.5258], ["H", "2i", 0.427, 0.521, 0.7893], ["H", "2i", 0.4907, 0.423, 0.0953], ["H", "2i", 0.4611, 0.7069, 0.7567], ["O", "2i", 0.2511, 0.4126, 0.6798], ["O", "2i", 0.263, 0.9099, 0.9016], ["S", "2i", 0.2314, 0.4593, 0.2978], ["S", "2i", 0.2474, 0.2552, 0.037]], "relaxed_in": "r²SCAN+rVV10", "starting_structure": "a measured one from the Crystallography Open Database"}, "values": {"sites": {"C1": {"Vzz_1e21_V_per_m2": 2.61, "asymmetry": 0.09}, "C2": {"Vzz_1e21_V_per_m2": 0.86, "asymmetry": 0.78}, "C3": {"Vzz_1e21_V_per_m2": 1.24, "asymmetry": 0.83}, "C4": {"Vzz_1e21_V_per_m2": -3.48, "asymmetry": 0.66}, "C5": {"Vzz_1e21_V_per_m2": 1.0, "asymmetry": 0.45}, "C6": {"Vzz_1e21_V_per_m2": 1.48, "asymmetry": 0.53}, "C7": {"Vzz_1e21_V_per_m2": 2.26, "asymmetry": 0.24}, "C8": {"Vzz_1e21_V_per_m2": 1.2, "asymmetry": 0.47}, "C9": {"Vzz_1e21_V_per_m2": -2.97, "asymmetry": 0.92}, "C10": {"Vzz_1e21_V_per_m2": 1.06, "asymmetry": 0.31}, "C11": {"Vzz_1e21_V_per_m2": 1.36, "asymmetry": 0.37}, "C12": {"Vzz_1e21_V_per_m2": 1.43, "asymmetry": 0.42}, "C13": {"Vzz_1e21_V_per_m2": -3.58, "asymmetry": 0.53}, "C14": {"Vzz_1e21_V_per_m2": -3.22, "asymmetry": 0.83}, "C15": {"Vzz_1e21_V_per_m2": 2.61, "asymmetry": 0.15}, "H1": {"Vzz_1e21_V_per_m2": 2.78, "asymmetry": 0.03, "isotope": "2H", "quadrupole_coupling_size_MHz": 0.192, "highest_NQR_line_MHz": 0.146}, "H2": {"Vzz_1e21_V_per_m2": 2.81, "asymmetry": 0.03, "isotope": "2H", "quadrupole_coupling_size_MHz": 0.194, "highest_NQR_line_MHz": 0.147}, "H3": {"Vzz_1e21_V_per_m2": 2.89, "asymmetry": 0.03, "isotope": "2H", "quadrupole_coupling_size_MHz": 0.2, "highest_NQR_line_MHz": 0.151}, "H4": {"Vzz_1e21_V_per_m2": 2.78, "asymmetry": 0.02, "isotope": "2H", "quadrupole_coupling_size_MHz": 0.192, "highest_NQR_line_MHz": 0.145}, "H5": {"Vzz_1e21_V_per_m2": 2.74, "asymmetry": 0.04, "isotope": "2H", "quadrupole_coupling_size_MHz": 0.19, "highest_NQR_line_MHz": 0.144}, "H6": {"Vzz_1e21_V_per_m2": 2.76, "asymmetry": 0.03, "isotope": "2H", "quadrupole_coupling_size_MHz": 0.191, "highest_NQR_line_MHz": 0.145}, "H7": {"Vzz_1e21_V_per_m2": 2.81, "asymmetry": 0.03, "isotope": "2H", "quadrupole_coupling_size_MHz": 0.194, "highest_NQR_line_MHz": 0.147}, "H8": {"Vzz_1e21_V_per_m2": 2.93, "asymmetry": 0.09, "isotope": "2H", "quadrupole_coupling_size_MHz": 0.202, "highest_NQR_line_MHz": 0.156}, "H9": {"Vzz_1e21_V_per_m2": 2.82, "asymmetry": 0.03, "isotope": "2H", "quadrupole_coupling_size_MHz": 0.195, "highest_NQR_line_MHz": 0.148}, "H10": {"Vzz_1e21_V_per_m2": 2.79, "asymmetry": 0.05, "isotope": "2H", "quadrupole_coupling_size_MHz": 0.193, "highest_NQR_line_MHz": 0.147}, "H11": {"Vzz_1e21_V_per_m2": 2.83, "asymmetry": 0.04, "isotope": "2H", "quadrupole_coupling_size_MHz": 0.196, "highest_NQR_line_MHz": 0.148}, "H12": {"Vzz_1e21_V_per_m2": 2.75, "asymmetry": 0.04, "isotope": "2H", "quadrupole_coupling_size_MHz": 0.19, "highest_NQR_line_MHz": 0.144}, "H13": {"Vzz_1e21_V_per_m2": 2.74, "asymmetry": 0.03, "isotope": "2H", "quadrupole_coupling_size_MHz": 0.189, "highest_NQR_line_MHz": 0.143}, "H14": {"Vzz_1e21_V_per_m2": 2.75, "asymmetry": 0.03, "isotope": "2H", "quadrupole_coupling_size_MHz": 0.19, "highest_NQR_line_MHz": 0.144}, "H15": {"Vzz_1e21_V_per_m2": 2.84, "asymmetry": 0.04, "isotope": "2H", "quadrupole_coupling_size_MHz": 0.196, "highest_NQR_line_MHz": 0.149}, "H16": {"Vzz_1e21_V_per_m2": 2.85, "asymmetry": 0.04, "isotope": "2H", "quadrupole_coupling_size_MHz": 0.197, "highest_NQR_line_MHz": 0.15}, "O1": {"Vzz_1e21_V_per_m2": 14.1, "asymmetry": 0.33, "Vzz_axis": "at 36° to its shortest bond (to C)", "isotope": "17O", "quadrupole_coupling_size_MHz": 8.74, "highest_NQR_line_MHz": 2.57}, "O2": {"Vzz_1e21_V_per_m2": 14.3, "asymmetry": 0.33, "Vzz_axis": "at 36° to its shortest bond (to C)", "isotope": "17O", "quadrupole_coupling_size_MHz": 8.85, "highest_NQR_line_MHz": 2.6}, "S1": {"Vzz_1e21_V_per_m2": -28.0, "asymmetry": 0.61, "isotope": "33S", "quadrupole_coupling_size_MHz": 47.0, "highest_NQR_line_MHz": 24.9}, "S2": {"Vzz_1e21_V_per_m2": -27.9, "asymmetry": 0.62, "isotope": "33S", "quadrupole_coupling_size_MHz": 46.8, "highest_NQR_line_MHz": 24.8}}}, "ground_state": {"method": "r²SCAN+rVV10", "program": "dft", "energy_above_hull_meV_per_atom": 165, "magnetic_order": "none"}, "notes_on_the_results": {"notes": ["By Löwdin's projections, O1's p orbital along the axis of Vzz holds 1.28 electrons, and the two across it 1.68 each on average; O2's p orbital along the axis of Vzz holds 1.28 electrons, and the two across it 1.68 each on average. These counts move charge from anions to cations, so they compare only between sites with like neighbours, and to about 0.03 electron. In our tests such counts followed large changes of a gradient, but not always those of about 10%.", "Where the asymmetry is near 1, Vzz's sign and axis say little.", "The remaining notes are on the crystal's structure and ground state.", "Its volume ends 9% smaller than in the measured structure from which it began. The calculation leaves out thermal and zero-point expansion."]}, "run_times": {"this_property": ["r²SCAN+rVV10 single point with electric field gradients (70 atoms, 72 k-points): 24 s on 16 vCPUs (AMD EPYC).", "r²SCAN+rVV10 single point (70 atoms, 72 k-points): 42 s on 16 vCPUs (AMD EPYC).", "Together these used 18 vCPU-minutes."]}}